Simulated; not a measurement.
{"formula": "CrB", "space_group": "Pnma", "property": "relaxed structure and formation energy", "method": {"name": "r²SCAN", "program": "dft", "known_error": "On magnetic metals in our tests, it missed measured formation enthalpies by 0.08 eV per atom and volumes by 2% on average. Its competing phases and elements may have used one too. Put on one zero, their energies agreed within 0.13 meV per atom in nine of ten, but about one magnetic run in fifty ended in another state."}, "notes": ["A learned potential took the relaxation's first steps, and DFT finished it. No distortion of lower symmetry was looked for, except any that an order of spins or orbitals brings, so the crystal may be unstable against one.", "The hull is built from a list of measured and predicted phases of these elements, in the same method. Most of those were relaxed by a learned potential and then loosely by DFT, which in a few left the potential's cell as it was.", "In our tests the cohesive energies of 22 transition metals missed by 0.4 eV per atom on average, and a compound carries its elements' errors in proportion.", "The states at the Fermi level are averaged over about 0.1 eV.", "r²SCAN puts the magnetic metals Cr, Fe and Co too low in energy beside many of their compounds, so one that has been made can seem unstable, most of all where that element is among its competing phases. In our tests, the formation energies of CoSb, Co₂P, Zr₂Co, HfCo₂, FeGe, FeSi and Cr₃Si lay about 0.1 to 0.2 eV per atom above measured ones, but those of Pt's alloys with Cr or Fe (CrPt₃, FePt, FePt₃ and Fe₃Pt) lay about as far below.", "r²SCAN can give a metal moments that are too large, or that the real one lacks, and can choose the wrong order."], "caution": "Some of these results are doubtful; see the notes after them.", "structure": {"cell": {"a": 5.481, "b": 2.928, "c": 4.202}, "sites": [["Cr", "4c", 0.1753, 0.25, 0.1228], ["B", "4c", 0.035, 0.25, 0.6104]], "relaxed_in": "r²SCAN", "before_relaxation": {"source": "a calculated one from the Alexandria database", "space_group": "Pnma", "cell": {"a": 5.505, "b": 2.909, "c": 4.188}, "sites": [["Cr", "4c", 0.1773, 0.25, 0.1174], ["B", "4c", 0.0348, 0.25, 0.6106]]}}, "values": {"formation_energy_eV_per_atom": -0.392, "energy_above_hull_meV_per_atom": 32, "cohesive_energy_eV_per_atom": 5.23, "band_gap_eV": 0.0, "states_at_fermi_level_per_eV_per_atom": 0.87, "unenhanced_sommerfeld_coefficient_mJ_per_K2_per_mol_of_atoms": 2.05, "density_g_per_cm3": 6.18, "volume_Å3_per_atom": 8.43, "magnetic_order": "antiferromagnetic", "kind_of_order_is_decided_in_this_method": true, "net_moment_μB_per_formula_unit": 0.0, "dimensions_of_bonding": 3, "is_polar": false, "nearest_neighbours_Å": {"B–B": 1.78, "Cr–B": 2.16}, "neighbours": {"Cr": "7 B at 2.16 to 2.29 Å and 10 Cr at 2.63 to 2.94 Å", "B": "2 B at 1.78 Å (111° apart) and 7 Cr at 2.16 to 2.29 Å"}, "lowest_mixture_of_other_formulas": [{"formula": "Cr5B6", "space_group": "Cmmm", "share_of_atoms": 0.688, "formation_energy_eV_per_atom": -0.391, "structure_is_by_analogy": true}, {"formula": "Cr3B2", "space_group": "P4/mbm", "share_of_atoms": 0.312, "formation_energy_eV_per_atom": -0.305, "structure_is_by_analogy": true}], "energy_above_that_mixture_meV_per_atom": -28}, "measured": ["Measured on CrB (orthorhombic, Bf type, Cmcm): band gap 0 eV (metallic, no gap).", "Measured on CrB (orthorhombic, Cmcm): density 6.17 g/cm³.", "Measured on CrB (orthorhombic, Cmcm): density 6.11 g/cm³ (X-ray density).", "Measured on CrB (Cmcm): density 6.2 g/cm³ (single crystal).", "Measured on CrB (orthorhombic, Cmcm): formation enthalpy -75.4 kJ/mol.", "Measured on CrB (Cmcm): formation enthalpy -75.31 kJ/mol (298 K).", "Measured on CrB (Cmcm): formation enthalpy -75.3 kJ/mol (298.15 K).", "Measured on CrB (Cmcm): volume 8.50 Å³/atom (diffraction)."], "notes_on_the_results": {"notes": ["The formation energy is relative to antiferromagnetic bcc Cr and α-rhombohedral B.", "The crystal lies 32 meV per atom above another structure of this formula, one from the Materials Project in space group I4_1/amd. That structure has a formation energy of −0.424 eV per atom and 8.2 Å³ per atom, and is listed with 8 atoms in its primitive cell. On its own mesh of k-points, that structure's gap is zero in r²SCAN. The Materials Project or the COD lists a sample in that space group.", "The relaxed crystal is itself among the listed phases, one built by analogy with a form of MnB.", "In its magnetic order, a distortion strains the crystal by up to 0.3%, which is averaged out in the structure that is given."]}, "run_times": {"relaxation_and_ground_state": ["The learned potential PET-OMat, first guess at the structure, which DFT may not use (8 atoms): 9 s on 4 vCPUs (Intel Xeon).", "r²SCAN single point, 10 runs (8 atoms): from 8 s (144 k-points, spin-polarised) to 21 s (600 k-points, spin-polarised, light settings) on 4 vCPUs (AMD EPYC), summing to 2.6 min.", "r²SCAN single point, 14 runs (spin-polarised): from 9 s (8 atoms, 600 k-points, light settings) to 26 s (16 atoms, 360 k-points, light settings) on 16 vCPUs (AMD EPYC), summing to 3.4 min.", "r²SCAN relaxation, 7 runs: from 8 s (8 atoms, 540 k-points, 6 steps) to 27 s (8 atoms, 500 k-points, spin-polarised, 11 steps) on 16 vCPUs (AMD EPYC), summing to 2.3 min.", "r²SCAN single point, 2 runs (8 atoms, 660 k-points, spin-polarised, light settings): 2.3 to 3.1 min each on 4 vCPUs (AMD EPYC).", "r²SCAN single point, 2 runs (8 atoms, 660 k-points, spin-polarised, light settings): 36 to 98 s each on 16 vCPUs (AMD EPYC).", "r²SCAN single point with band energies (16 atoms, 672 k-points, bands at 454 k-points, spin-polarised): 34 s on 16 vCPUs (AMD EPYC).", "Together these used 2.8 vCPU-hours."]}}